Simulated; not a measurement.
{"material": "amorphous SiO₂/largely crystalline HfO₂ with an oxide layer of 75% Pm and 25% Mg", "family": "dipole layers between amorphous silica and largely crystalline hafnia", "design": {"dopant": "Pm", "codopant": "Mg", "share": 25}, "added_cations_1e14_per_cm2": {"Mg": 1.81, "Pm": 5.44}, "method": "Learned potentials made this structure. NEP89 quenched the two films, and PET-MAD relaxed them, and then, with every mass set to 25 u, melted the middle of the stack at 5000 K, held it at 3200 K for 4.5 ps, cooled it to 1400 K in 9 ps and then to 100 K, and relaxed it. r²SCAN in our DFT code at 500 eV (PAW, Γ point, dipole correction) then relaxed it for up to 12 steps, towards 0.12 eV/Å. Atoms tagged 0 stayed where the potentials put them, and those tagged 2 moved as one body. The undoped stacks' and crystalline oxides' values were calculated beforehand in our DFT code, with the same PAW files. A threshold shift is the vacuum step of a blank, which is the same stack with a layer of HfO₂, less this stack's. The learned potential is poor for open 4f shells, so it melted La in place of Pm, and only the DFT relaxation tells the two apart. There Pm is trivalent, with its 4f electrons held in the core, so their levels are left out of the gap.", "check_against_measurements": "This method missed its check: for six elements, differences between mean shifts were 0.32 V off, where 0.25 was allowed and predicting no change gives 0.44. That supports a large change's direction, and not its size. The other quantities are unchecked. No measured shift was compared for Pm.", "limits": "There is no silicon channel, gate metal or fixed charge, and the layer was put at the interface by hand. The potentials have no explicit long-range electrostatics. PET-MAD's energies favour large dipoles more than r²SCAN's do, so it probably exaggerates differences between layers. The slab's free faces can set its gap. The melt's height is fixed by an assumed volume for each oxide, which the added thickness mostly repeats.", "note": "This is one small glass. Its step scatters from glass to glass by 0.6 to 1.2 V, depending on the layer, so only the mean of many is a prediction. A state's shares are as our DFT code divides it among the atoms, and another division would give other shares.", "caution": "Some of these results are doubtful; see the notes after them.", "zero_of_the_shifts": "The blank only adds HfO₂ to HfO₂, which should shift nothing, yet its vacuum step lies 0.26 ± 0.05 V from that of the stack with no layer, for an unknown cause. So the zero of these shifts is unsure by about that much, and those from the blank were mostly more negative than the measured ones.", "threshold_shift_of_all_cells_V": {"mean": -0.619, "standard_error": 0.078, "cells": 128, "mean_from_the_stack_with_no_layer": -0.355}, "r2SCAN": {"vacuum_step_hafnia_less_silica_eV": -0.427, "slab_gap_eV": 4.215, "highest_filled_state_shares": {"Si": 0.0, "O": 0.95, "Hf": 0.05, "Pm": 0.0, "Mg": 0.0}, "lowest_empty_state_shares": {"Si": 0.16, "O": 0.64, "Hf": 0.04, "Pm": 0.13, "Mg": 0.02}, "threshold_shift_V": -1.368, "largest_force_left_eV_per_angstrom": 0.058, "dopants": {"Mg": {"effective_coordination_number": 3.89, "oxygen_bond_angstrom": 2.014, "share_of_its_oxygens_on_Si": 1.0, "share_of_its_oxygens_on_Hf": 0.12}, "Pm": {"effective_coordination_number": 5.13, "oxygen_bond_angstrom": 2.384, "share_of_its_oxygens_on_Si": 0.46, "share_of_its_oxygens_on_Hf": 0.79}}, "Si_O_Si_bridges": 38, "oxygens_on_one_Si": 20, "O_O_bonds": 0}, "structure_from_the_learned_potentials": {"cell_angstrom": [10.5, 10.5, 29.0], "elements": "Si O O Si O O Si O O O O O O O O O O O Si Si O Si O O O O Si Si O O Si O O Si Si O Si O Si Si O O O O Si Si O O O O O O O Si Si O O O Si Si Si O O Si O O O Si O O O Si O O O O Hf O O O O Hf O O O O Hf O O O O O O Hf O Hf O O Hf O O O O Hf Hf Hf Hf Hf O Hf Hf Hf Hf O Hf Hf Hf O Hf O O O O Hf O Hf O O O O O O O O O O Hf O O Hf O Hf O O O Pm O Pm Pm Pm O Mg Pm O Mg O O O Pm O O O O", "tags": "0010011010001101100100001001101110110010011110000110110111001001011101011112112111121122221212222122122211212111212211221112211122121222112221121111111111111111111", "positions_angstrom": [[9.808, 4.388, 6.11], [6.827, 3.411, 7.904], [9.26, 6.233, 12.04], [0.954, 9.727, 6.557], [6.502, 7.398, 5.561], [5.117, 7.413, 9.928], [2.999, 4.495, 9.328], [2.878, 5.903, 8.466], [8.575, 7.439, 9.899], [0.759, 0.532, 5.572], [5.803, 4.938, 6.113], [9.678, 7.114, 7.565], [9.995, 3.779, 16.338], [4.444, 9.9, 11.081], [9.866, 4.404, 7.725], [2.785, 8.102, 9.486], [6.793, 9.607, 10.33], [4.779, 7.23, 7.398], [6.358, 0.833, 6.545], [7.299, 0.659, 10.323], [8.28, 4.0, 5.716], [10.03, 7.358, 6.002], [0.396, 3.266, 5.617], [7.738, 0.859, 7.444], [6.308, 4.089, 10.486], [0.888, 8.255, 5.876], [6.811, 3.658, 6.307], [9.871, 6.858, 10.705], [1.888, 9.994, 11.046], [4.859, 0.7, 7.261], [10.454, 4.258, 9.208], [2.76, 7.704, 12.232], [5.633, 6.792, 14.412], [3.263, 0.778, 7.696], [5.838, 3.228, 9.194], [3.239, 4.706, 10.917], [3.914, 7.117, 8.742], [10.159, 9.804, 7.579], [5.528, 8.731, 10.857], [6.037, 6.415, 6.756], [4.265, 3.652, 8.723], [5.268, 8.128, 16.788], [6.184, 1.656, 9.639], [1.539, 3.716, 9.218], [2.741, 4.662, 15.48], [0.844, 1.93, 6.422], [7.196, 6.24, 7.915], [6.655, 10.052, 5.564], [10.175, 5.834, 5.435], [1.729, 9.382, 15.163], [0.15, 5.742, 9.847], [2.39, 1.992, 6.985], [0.425, 8.019, 10.982], [3.196, 0.409, 10.816], [7.415, 8.677, 5.958], [7.654, 1.299, 11.773], [9.674, 3.418, 10.34], [3.214, 0.967, 9.293], [9.21, 0.554, 8.091], [8.287, 7.394, 8.333], [1.077, 0.022, 16.067], [6.299, 2.237, 5.701], [8.869, 8.301, 5.314], [2.038, 8.357, 10.964], [10.222, 1.77, 7.622], [10.228, 4.172, 13.424], [5.946, 8.052, 12.279], [5.78, 8.355, 13.918], [7.6, 8.695, 7.601], [8.807, 0.524, 9.647], [2.43, 9.941, 7.225], [9.029, 5.263, 13.322], [4.659, 0.026, 17.815], [4.241, 4.308, 16.164], [6.576, 5.025, 20.098], [6.267, 9.004, 23.675], [5.571, 6.148, 16.451], [9.37, 7.93, 19.492], [2.769, 9.006, 23.676], [0.348, 1.566, 13.076], [9.826, 5.31, 20.091], [8.797, 5.474, 16.471], [6.95, 4.556, 15.868], [4.514, 6.601, 21.672], [9.726, 0.014, 20.041], [10.353, 6.182, 17.686], [4.512, 2.603, 23.248], [9.765, 6.565, 23.633], [1.016, 9.325, 21.863], [2.765, 3.752, 23.686], [5.149, 3.301, 13.487], [6.263, 1.31, 23.619], [5.186, 2.939, 18.838], [2.766, 10.44, 22.143], [1.008, 1.355, 21.663], [6.268, 10.441, 22.146], [4.511, 1.35, 21.663], [3.172, 1.611, 11.886], [9.767, 10.445, 22.149], [9.767, 9.008, 23.681], [10.255, 2.474, 19.098], [4.516, 9.323, 21.857], [8.016, 1.354, 21.667], [4.517, 7.857, 23.253], [1.003, 0.915, 19.385], [6.016, 9.971, 16.418], [1.013, 2.603, 23.253], [0.271, 4.199, 18.324], [6.26, 3.752, 23.676], [0.659, 6.953, 19.506], [7.95, 6.291, 19.423], [0.14, 2.51, 14.886], [8.018, 7.857, 23.254], [1.009, 10.424, 17.677], [6.264, 5.192, 22.152], [2.764, 5.192, 22.159], [3.541, 4.154, 18.274], [4.536, 5.922, 18.191], [1.016, 7.859, 23.258], [9.764, 1.312, 23.624], [1.966, 5.049, 19.381], [2.807, 0.011, 20.068], [2.2, 3.582, 14.34], [9.766, 5.195, 22.16], [8.019, 6.603, 21.671], [8.005, 9.51, 19.416], [2.204, 7.961, 19.129], [6.31, 0.249, 20.026], [8.016, 4.077, 21.866], [8.02, 9.326, 21.861], [2.636, 2.318, 18.912], [2.766, 6.564, 23.629], [7.027, 9.218, 14.537], [2.762, 1.31, 23.614], [1.015, 4.078, 21.871], [6.269, 6.561, 23.624], [6.733, 3.016, 14.661], [8.503, 2.141, 14.395], [4.511, 4.074, 21.861], [8.014, 2.606, 23.253], [9.763, 3.754, 23.685], [4.377, 1.183, 19.402], [1.945, 4.314, 16.913], [1.012, 6.606, 21.675], [2.848, 6.16, 14.951], [8.968, 0.095, 13.498], [1.826, 1.474, 15.707], [5.125, 5.272, 12.306], [3.678, 1.336, 14.245], [4.388, 8.149, 19.175], [8.96, 6.191, 14.622], [7.956, 3.29, 11.366], [1.32, 3.247, 11.89], [7.584, 10.085, 17.572], [2.769, 8.011, 14.241], [8.492, 4.41, 18.277], [10.09, 0.494, 15.494], [5.803, 1.329, 15.376], [7.557, 2.878, 19.611], [6.748, 7.965, 19.635], [7.621, 4.431, 13.006], [4.469, 9.259, 14.272], [7.368, 6.58, 17.394]]}, "structure_after_r2SCAN": {"cell_angstrom": [10.5, 10.5, 29.0], "elements": "Si O O Si O O Si O O O O O O O O O O O Si Si O Si O O O O Si Si O O Si O O Si Si O Si O Si Si O O O O Si Si O O O O O O O Si Si O O O Si Si Si O O Si O O O Si O O O Si O O O O Hf O O O O Hf O O O O Hf O O O O O O Hf O Hf O O Hf O O O O Hf Hf Hf Hf Hf O Hf Hf Hf Hf O Hf Hf Hf O Hf O O O O Hf O Hf O O O O O O O O O O Hf O O Hf O Hf O O O Pm O Pm Pm Pm O Mg Pm O Mg O O O Pm O O O O", "tags": "0010011010001101100100001001101110110010011110000110110111001001011101011112112111121122221212222122122211212111212211221112211122121222112221121111111111111111111", "positions_angstrom": [[9.808, 4.388, 6.11], [6.827, 3.411, 7.904], [9.264, 6.206, 11.926], [0.954, 9.727, 6.557], [6.502, 7.398, 5.561], [5.106, 7.393, 9.902], [3.013, 4.503, 9.342], [2.878, 5.903, 8.466], [8.6, 7.485, 9.883], [0.759, 0.532, 5.572], [5.803, 4.938, 6.113], [9.678, 7.114, 7.565], [10.036, 3.753, 16.139], [4.456, 9.917, 11.045], [9.866, 4.404, 7.725], [2.796, 8.148, 9.398], [6.755, 9.611, 10.175], [4.779, 7.23, 7.398], [6.358, 0.833, 6.545], [7.267, 0.651, 10.275], [8.28, 4.0, 5.716], [10.03, 7.358, 6.002], [0.396, 3.266, 5.617], [7.738, 0.859, 7.444], [6.315, 4.12, 10.457], [0.888, 8.255, 5.876], [6.811, 3.658, 6.307], [9.909, 6.866, 10.639], [1.899, 9.984, 10.997], [4.859, 0.7, 7.261], [10.483, 4.26, 9.193], [2.857, 7.679, 12.099], [5.671, 6.763, 14.214], [3.263, 0.778, 7.696], [5.831, 3.245, 9.187], [3.259, 4.71, 10.924], [3.914, 7.117, 8.742], [10.159, 9.804, 7.579], [5.522, 8.74, 10.778], [6.037, 6.415, 6.756], [4.265, 3.652, 8.723], [5.289, 8.104, 16.562], [6.164, 1.674, 9.615], [1.562, 3.708, 9.23], [2.779, 4.622, 15.266], [0.844, 1.93, 6.422], [7.196, 6.24, 7.915], [6.655, 10.052, 5.564], [10.175, 5.834, 5.435], [1.669, 9.245, 14.986], [0.181, 5.759, 9.772], [2.39, 1.992, 6.985], [0.47, 8.007, 10.932], [3.194, 0.41, 10.794], [7.415, 8.677, 5.958], [7.594, 1.268, 11.738], [9.722, 3.418, 10.329], [3.217, 0.982, 9.282], [9.21, 0.554, 8.091], [8.287, 7.394, 8.333], [1.088, -0.056, 15.838], [6.299, 2.237, 5.701], [8.869, 8.301, 5.314], [2.073, 8.356, 10.892], [10.222, 1.77, 7.622], [10.246, 4.148, 13.272], [6.017, 8.051, 12.149], [5.825, 8.346, 13.768], [7.6, 8.695, 7.601], [8.8, 0.544, 9.642], [2.43, 9.941, 7.225], [9.044, 5.232, 13.19], [4.65, -0.054, 17.613], [4.274, 4.241, 15.942], [6.568, 5.028, 19.81], [6.269, 9.027, 23.377], [5.618, 6.129, 16.256], [9.37, 7.948, 19.197], [2.771, 9.029, 23.379], [0.262, 1.56, 12.87], [9.858, 5.34, 19.813], [8.854, 5.452, 16.293], [6.976, 4.528, 15.71], [4.516, 6.624, 21.375], [9.734, 0.019, 19.751], [10.399, 6.173, 17.429], [4.514, 2.626, 22.951], [9.767, 6.588, 23.336], [1.017, 9.348, 21.566], [2.767, 3.775, 23.389], [5.142, 3.331, 13.328], [6.265, 1.333, 23.322], [5.24, 2.928, 18.58], [2.768, 10.464, 21.846], [1.01, 1.378, 21.366], [6.269, 10.464, 21.849], [4.513, 1.373, 21.365], [3.133, 1.624, 11.842], [9.769, 10.468, 21.852], [9.769, 9.031, 23.384], [10.262, 2.467, 18.854], [4.518, 9.346, 21.56], [8.018, 1.377, 21.37], [4.519, 7.88, 22.956], [1.013, 0.92, 19.129], [5.99, 9.978, 16.187], [1.015, 2.626, 22.956], [0.306, 4.191, 18.138], [6.262, 3.775, 23.379], [0.686, 6.994, 19.231], [7.955, 6.316, 19.175], [0.124, 2.456, 14.718], [8.02, 7.88, 22.956], [1.027, 10.398, 17.446], [6.266, 5.215, 21.855], [2.766, 5.215, 21.861], [3.571, 4.164, 18.06], [4.548, 5.946, 17.957], [1.018, 7.882, 22.961], [9.766, 1.336, 23.326], [2.014, 5.048, 19.164], [2.819, 0.023, 19.784], [2.238, 3.523, 14.129], [9.768, 5.218, 21.862], [8.021, 6.626, 21.374], [8.013, 9.527, 19.132], [2.26, 7.939, 18.872], [6.337, 0.304, 19.731], [8.018, 4.1, 21.569], [8.022, 9.349, 21.564], [2.662, 2.332, 18.646], [2.768, 6.587, 23.332], [7.084, 9.215, 14.352], [2.763, 1.333, 23.317], [1.017, 4.102, 21.574], [6.271, 6.584, 23.326], [6.724, 3.018, 14.512], [8.482, 2.124, 14.297], [4.513, 4.097, 21.564], [8.016, 2.629, 22.956], [9.765, 3.777, 23.388], [4.396, 1.188, 19.151], [1.979, 4.32, 16.69], [1.014, 6.629, 21.378], [2.91, 6.097, 14.695], [8.933, 0.13, 13.395], [1.85, 1.38, 15.438], [5.16, 5.279, 12.216], [3.717, 1.508, 14.097], [4.429, 8.177, 18.82], [8.978, 6.183, 14.46], [7.984, 3.249, 11.307], [1.306, 3.225, 11.812], [7.584, 10.087, 17.285], [2.818, 7.983, 14.095], [8.516, 4.397, 18.07], [10.097, 0.456, 15.306], [5.754, 1.347, 15.205], [7.506, 2.937, 19.399], [6.737, 7.993, 19.361], [7.628, 4.411, 12.9], [4.528, 9.262, 14.143], [7.407, 6.591, 17.156]]}, "notes_on_the_results": {"known_limit": "Where our DFT code holds a lanthanide's 4f shell in the core, it uses pslibrary's PAW files with an added f projector. That projector was set by agreement with VASP, so a repeat in VASP isn't wholly independent. "}, "run_times": ["melt and quench of 2 cells with the learned potential PET-MAD, 64 runs (163 atoms): 2,687 to 6,973 s each on 4 vCPUs (AMD EPYC, Intel Xeon).", "r²SCAN relaxation in our DFT code, 128 runs (163 atoms): 160 to 1,145 s each on 16 vCPUs (AMD EPYC, Intel Xeon).", "HSE06 single point in our DFT code, 4 runs (163 atoms): 549 to 961 s each on 16 vCPUs (AMD EPYC, Intel Xeon)."]}